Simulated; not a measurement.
{"formula": "Na6O(PO4)I", "space_group": "F-43m", "property": "refractive index and optical absorption", "method": {"name": "r²SCAN by independent particles, moved to HSE06's gap, without excitons, local fields, phonons or spin–orbit coupling", "program": "dft", "known_error": "In our tests on 54 crystals with direct gaps over 1.2 eV, it missed the refractive index measured below the gap by 3% on average, while Abbe numbers were about a quarter too high, and absorption near the edge was often only half the measured."}, "notes": ["The remaining notes are on the crystal's structure and ground state.", "The gap in r²SCAN is typically 20 to 30% too narrow, by our tests."], "structure": {"cell": {"a": 9.464}, "sites": [["Na", "24f", 0.2353, 0, 0], ["P", "4c", 0.25, 0.25, 0.25], ["O", "4a", 0, 0, 0], ["O", "16e", 0.3449, 0.3449, 0.3449], ["I", "4d", 0.75, 0.75, 0.75]], "relaxed_in": "r²SCAN", "starting_structure": "a calculated one, made by putting other elements into a structure from the Materials Project or the Crystallography Open Database and relaxing it with the learned potential PET-OMat"}, "values": {"refractive_index_at_long_wavelengths": 1.61, "electronic_permittivity": 2.6, "refractive_index_at_589_nm": 1.64, "abbe_number": 34, "onset_of_direct_absorption_at_1_per_μm_eV": 4.16, "onset_above_band_gap_eV": 0.1, "onset_of_direct_absorption_at_10_per_μm_eV": 6.19, "direct_absorption_at_589_nm_per_μm": 0, "efficiency_of_an_ideal_solar_cell_0.5_μm_thick_by_direct_absorption_percent": 0.0}, "ground_state": {"method": "r²SCAN", "program": "dft", "energy_above_hull_meV_per_atom": 9, "magnetic_order": "none"}, "notes_on_the_results": {"notes": ["Every transition is moved up by 0.93 eV, which makes the least direct gap 4.13 eV, as in HSE06. The band gap in HSE06 is 4.06 eV, and without phonons nothing is absorbed between the two.", "The transition across r²SCAN's least direct gap, at Γ, is allowed: its Kane energy 2|p|²/m is 1.59 eV, as a mean over polarisations. That is summed over the 3 transitions within about 0.03 eV of the lowest.", "Up to 11 eV, the mean ε₂, smoothed by 0.1 eV, has 6 peaks, of which the lowest in energy and the most prominent are 0.44 at 5.5 eV, 3.2 at 8.7 eV, 4.9 at 9.6 eV and 5.8 at 10.3 eV.", "The onsets share the error of HSE06's gap. In our tests on crystals other than halides to which it gave 4 to 6 eV, HSE06 missed 14 measured band gaps by 0.4 eV on average, nearly always too narrow, and 28 edges of absorption by as much, either way."]}, "run_times": {"this_property": ["HSE06 single point with band energies (13 atoms, 3×3×3 k-mesh, bands at 3 k-points): 25 s on 16 vCPUs (AMD EPYC).", "r²SCAN single point with independent-particle optics (13 atoms, 5×5×5 k-mesh, 97 bands, k·p interpolation between the k-points): 36 s on 4 vCPUs (Intel Xeon).", "r²SCAN single point with independent-particle optics (13 atoms, 5×5×5 k-mesh, 1 k-point for the optics, 23 empty bands): 14 s on 4 vCPUs (Intel Xeon).", "Together these used 10 vCPU-minutes."]}}